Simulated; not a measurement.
{"formula": "Y3Ga5O12", "space_group": "Ia-3d", "property": "the elastic constants, and the bulk, shear and Young's moduli", "method": {"name": "small strains, starting from the crystal as relaxed in rVV10", "program": "VASP 6.6.1", "run_in": "rVV10", "as_run": ["VASP strained the relaxed crystal, in rVV10."], "in_general": "The cell is strained slightly along each independent direction, its atoms are relaxed, and the elastic constants are read from the stresses, in the ground state's own method and magnetic order. The moduli are Hill's means for a dense polycrystal at 0 K. They say how a perfect crystal gives at first, and nothing of when it yields or breaks. Our DFT code, VASP or ABINIT gives the forces and stresses, and our own scripts fit the constants to them. Outside our DFT code they also relax the atoms, and they correct VASP's stress for its cutoff."}, "notes": ["VASP strained the relaxed crystal, in rVV10."], "values": {"bulk_modulus_in_GPa": 157, "shear_modulus_in_GPa": 80, "Young's_modulus_in_GPa": 205}, "structure": {"cell": {"a": 12.457}, "sites": [["Y", "24c", 0.125, 0, 0.25], ["Ga", "16a", 0, 0, 0], ["Ga", "24d", 0.375, 0, 0.25], ["O", "96h", 0.0269, 0.0565, 0.6504]], "relaxed_in": "rVV10", "starting_structure": "a measured one from the Crystallography Open Database"}, "notes_on_the_results": {"notes": ["Elastic constants in GPa (atoms relaxed under strains of about 1%): C₁₁ = 255, C₁₂ = 107, C₄₄ = 83.9.", "A polycrystal, by Hill's mean: bulk modulus 157 GPa, shear modulus 79.8 GPa, Young's modulus 205 GPa, Poisson's ratio 0.28."]}, "run_times": {"this_calculation": ["The learned potential PET-OMat, finite-difference Hessian to precondition DFT's relaxation, 2 runs (80 atoms): 37 to 38 s each on 4 vCPUs (AMD EPYC).", "VASP, rVV10 relaxation in a fixed cell for the elastic constants, 2 runs (80 atoms, 3×3×3 k-mesh): 98 min (4 steps) and 2.4 h (7 steps) on 32 vCPUs.", "Together these used 128 vCPU-hours."]}}